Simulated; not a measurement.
{"formula": "Ag3NiCl6", "space_group": "R-3", "property": "Bader charges", "method": {"name": "r²SCAN+U (U = 2.4 eV on Ni), with Bader's analysis of the density", "program": "our DFT code", "known_error": "In our tests on over 100 crystals, our DFT code's and VASP's mean charges of an element differed by 0.01 e in the median, and by about 0.3 e at most, in perchlorates, where our DFT code's match a calculation with all the electrons."}, "notes": ["A Bader charge is not an oxidation state: in a salt it's usually smaller, and in an alloy it also counts how the atoms share the space.", "Our own script averages the atoms' charges, and gives any maximum of the density on a bond between two like atoms of a non-metal or metalloid to those atoms.", "Electrons between the atoms, as in an electride, count as an atom's unless the density has a maximum there.", "The remaining notes are on the crystal's structure and ground state.", "r²SCAN+U can choose the wrong magnetic order, or give one to a crystal that really has none."], "caution": "The crystal's structure or ground state is in some doubt; see the notes after the results.", "structure": {"cell": {"a": 11.083, "c": 12.538}, "sites": [["Ag", "18f", 0.0458, 0.2811, 0.1981], ["Ni", "3a", 0, 0, 0], ["Ni", "3b", 0, 0, 0.5], ["Cl", "18f", 0.0025, 0.1839, 0.3929], ["Cl", "18f", 0.0126, 0.1803, 0.885]], "relaxed_in": "r²SCAN+U (U = 2.4 eV on Ni)", "starting_structure": "a calculated one from the Alexandria database"}, "values": {"mean_charges_e": {"Ag": 0.73, "Ni": 1.18, "Cl": -0.56}, "mean_basin_volumes_Å3": {"Ag": 19.2, "Ni": 10.3, "Cl": 25.7}}, "ground_state": {"method": "r²SCAN+U", "program": "our DFT code", "energy_above_hull_meV_per_atom": 57, "magnetic_order": "ferromagnetic", "kind_of_order_is_decided_in_this_method": false}, "notes_on_the_results": {"notes": ["The remaining notes are on the crystal's structure and ground state.", "The magnetic order is undecided, since the lowest states are too close to rank with confidence.", "The crystal comes out as a metal with its U, which suits insulators: a U favours moments, and an order of charges or orbitals that would open a gap can be missed."]}, "run_times": {"this_property": ["Our DFT code, r²SCAN+U single point with Bader charges (20 atoms, 250 k-points, spin-polarised): 1.8 min on 16 vCPUs (Intel Xeon)."]}}